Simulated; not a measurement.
{"formula": "NaHgCl3", "space_group": "Pnma", "property": "effective masses", "method": {"name": "r²SCAN+rVV10 without spin–orbit coupling or phonons, as the bare bands' conductivity masses, averaged over each edge's carriers at 300 K", "program": "The DFT code and BoltzTraP2 26.3.1", "known_error": "In our tests against HSE06 with spin–orbit coupling, r²SCAN's mean masses were 8% off for the electrons of 12 semiconductors and 13% off for the holes of nine, which were mostly too light."}, "notes": ["A carrier's mass is the harmonic mean over directions.", "The distance to the next band is the least at one k-point, among the states within 0.1 eV of the edge.", "Spin–orbit coupling on its heavy atoms can change the masses markedly.", "Coordinates of k are in the reciprocal axes of the conventional cell.", "The remaining notes are on the crystal's structure and ground state.", "The gap of a halide in r²SCAN+rVV10 is typically 25 to 35% too narrow, by our tests."], "caution": "The crystal's structure or ground state is in some doubt; see the notes after the results.", "structure": {"cell": {"a": 8.219, "b": 4.063, "c": 15.493}, "sites": [["Na", "4c", 0.1287, 0.25, 0.0985], ["Hg", "4c", 0.1542, 0.25, 0.406], ["Cl", "4c", 0.1111, 0.25, 0.9151], ["Cl", "4c", 0.1478, 0.25, 0.5628], ["Cl", "4c", 0.5418, 0.25, 0.2327]], "relaxed_in": "r²SCAN+rVV10", "starting_structure": "a calculated one from the Materials Project"}, "values": {"electron_mass_mₑ": 0.59, "electron_masses_by_direction_mₑ": {"along c": 0.53, "along b": 0.61, "along a": 0.64}, "electron_density_of_states_mass_mₑ": 0.57, "effective_density_of_conduction_states_at_300_K_per_cm3": 1.1e+19, "conduction_bottom_at": "Γ", "distance_to_the_next_conduction_band_eV": 0.36, "hole_mass_mₑ": 2.8, "hole_masses_by_direction_mₑ": {"along a": 1.4, "along b": 3.7, "along c": 16}, "hole_density_of_states_mass_mₑ": 4.5, "effective_density_of_valence_states_at_300_K_per_cm3": 2.4e+20, "valence_top_at": "near k = (0.42, 0, 0)", "distance_to_the_next_valence_band_eV": 0.0}, "ground_state": {"method": "r²SCAN+rVV10", "program": "dft", "energy_above_hull_meV_per_atom": 46, "magnetic_order": "none"}, "notes_on_the_results": {"notes": ["The remaining notes are on the crystal's structure and ground state.", "The crystal's relaxation moved far from the starting structure."]}, "run_times": {"this_property": ["r²SCAN+rVV10 single point with band energies, 6 runs (20 atoms, 16 k-points): from 12 s (bands at 32 k-points) to 42 s (bands at 320 k-points) on 16 vCPUs (AMD EPYC), summing to 2.9 min.", "r²SCAN+rVV10 single point with band energies (20 atoms, 16 k-points, bands at 1 k-point): 17 s on 4 vCPUs (AMD EPYC).", "BoltzTraP2, band interpolation and Boltzmann transport (20 atoms, 11 bands, 467 irreducible k-points): 10 s on 4 vCPUs (Intel Xeon).", "Together these used 48 vCPU-minutes."]}}